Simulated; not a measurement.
{"formula": "Ru2TiGe", "space_group": "Fm-3m", "property": "relaxed structure and ground state", "method": {"name": "rVV10", "program": "VASP 6.6.1", "in_general": "The crystal is relaxed with density functional theory in VASP, a plane-wave PAW code, using rVV10, a nonlocal van der Waals functional, with spin. DFT starts from a learned potential's guess (PET-MAD or PET-OMat) where that lies near the starting structure, and from the starting structure too where the guess goes far. A few collinear magnetic orders are tried wherever a moment survives, and the relaxation keeps the starting symmetry unless such an order lowers it. All this is at 0 K, for perfectly ordered crystals, without zero-point energy, spin–orbit coupling or a Hubbard U. VASP gives the energies, forces and stresses, and our own optimiser moves the atoms and the cell, with the stress corrected for the finite cutoff."}, "values": {"volume_Å3_per_atom": 14.35, "density_g_per_cm3": 9.33, "formation_energy_eV_per_atom": -0.626, "band_gap_eV": 0.0, "magnetic_order": "none"}, "structure": {"cell": {"a": 6.124}, "sites": [["Ru", "8c", 0.25, 0.25, 0.25], ["Ti", "4a", 0, 0, 0], ["Ge", "4b", 0.5, 0.5, 0.5]], "relaxed_in": "rVV10", "starting_structure": "a calculated one from the Materials Cloud three-dimensional crystals database, as copied in the data set Massive Atomic Diversity", "before_relaxation": {"space_group": "Fm-3m", "cell": {"a": 6.007}, "sites": [["Ru", "8c", 0.25, 0.25, 0.25], ["Ti", "4a", 0, 0, 0], ["Ge", "4b", 0.5, 0.5, 0.5]]}}, "notes_on_the_results": {"notes": ["Relaxed Ru₂TiGe: space group Fm-3m, 4 atoms in the primitive cell, 14.35 Å³ per atom, 9.33 g/cm³", "Neighbours: Ru has 4 Ge at 2.65 Å, 4 Ti at 2.65 Å and 6 Ru at 3.06 Å. Ti has 8 Ru at 2.65 Å and 6 Ge at 3.06 Å. Ge has 8 Ru at 2.65 Å and 6 Ti at 3.06 Å.", "Formation energy: −0.626 eV per atom, from hcp Ru (space group P6_3/mmc), hcp Ti (space group P6_3/mmc) and Ge (space group Fd-3m).", "Magnetism: no moments. No lower state came from starting with parallel spins.", "Band gap (rVV10): none, as the valence and conduction bands overlap, by at least 0.12 eV. The density of states at the Fermi level, averaged over about 0.1 eV, is 0.03 per eV per atom."]}, "run_times": {"this_calculation": ["VASP, rVV10 single point, 3 runs (4 atoms, light settings): from 16 s (432 k-points) to 38 s (432 k-points, spin-polarised) on 16 vCPUs, summing to 76 s.", "The learned potential PET-OMat, finite-difference Hessian to precondition DFT's relaxation, 2 runs (4 atoms): 11 to 16 s each on 4 vCPUs (Intel Xeon).", "VASP, rVV10 relaxation, 2 runs (4 atoms, 3 steps): 70 s (7×7×7 k-mesh) and 2.1 min (12×12×12 k-mesh) on 16 vCPUs (AMD EPYC).", "VASP, rVV10 single point with band energies (4 atoms, 9×9×9 k-mesh, bands at 317 k-points): 1.7 min on 16 vCPUs (AMD EPYC).", "Together these used 1.7 vCPU-hours."]}}